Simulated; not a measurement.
{"formula": "MnCo2As", "space_group": "Fm-3m", "property": "magnetocrystalline anisotropy and orbital moments", "method": {"name": "r²SCAN with spin–orbit coupling, by second variation with a local stand-in for r²SCAN's exchange–correlation kernel in the spins' response", "program": "dft", "known_error": "We haven't tested its orbital moments against measurements."}, "notes": ["Orbital moments are means over a site's atoms, within atomic spheres, in second variation, and positive where parallel to the atom's spin.", "The finest k-mesh has 729 points, with 40 empty bands and a smearing of 0.1 eV.", "The remaining notes are on the crystal's structure and ground state.", "r²SCAN puts the magnetic metals Cr, Fe and Co too low in energy beside many of their compounds, so one that has been made can seem unstable, most of all where that element is among its competing phases.", "r²SCAN can give a metal moments that are too large, or that the real one lacks, and can choose the wrong order."], "structure": {"cell": {"a": 5.736}, "sites": [["Mn", "4a", 0, 0, 0], ["Co", "8c", 0.25, 0.25, 0.25], ["As", "4b", 0.5, 0.5, 0.5]], "relaxed_in": "r²SCAN", "starting_structure": "a calculated one from the Alexandria database"}, "values": {"anisotropy_constant_MJ_per_m3": null, "spin_magnetisation_T": 1.48, "orbital_moments_μB": {"spins along a": {"Mn": 0.011, "Co": 0.03}}}, "ground_state": {"method": "r²SCAN", "program": "dft", "energy_above_hull_meV_per_atom": 60, "magnetic_order": "ferromagnetic"}, "repeats": [{"of": "magnetocrystalline anisotropy", "report": ["Where the record gives no value, any figure that this repeat has for it isn't a value either.", "The crystal and its order are cubic, so there is no anisotropy of second order to repeat."]}], "notes_on_the_results": {"notes": ["Spin–orbit coupling is added to the collinear state by second variation. In r²SCAN the spin moments within atomic spheres are Mn 3.43, Co 1.31, As 0.05 μB.", "The crystal and its order are cubic, so to second order in the coupling no direction is favoured. The fourth-order constant that is left isn't calculated. In a metal it is usually some hundredths of a MJ/m³, but can be much more where an atom has a large orbital moment."]}, "run_times": {"this_property": ["r²SCAN single point with force-theorem magnetic anisotropy (4 atoms, 9×9×9 k-mesh, spin-polarised): 11 s on 4 vCPUs (AMD EPYC)."]}}